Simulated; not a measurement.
{"formula": "Zr2Pd2AlSb", "space_group": "I-42d", "property": "effective masses", "method": {"name": "r²SCAN without spin–orbit coupling or phonons, as the bare bands' conductivity masses, averaged over each edge's carriers at 300 K", "program": "The DFT code and BoltzTraP2 26.3.1", "known_error": "In our tests against HSE06 with spin–orbit coupling, r²SCAN's mean masses were 8% off for the electrons of 12 semiconductors and 13% off for the holes of nine, which were mostly too light."}, "notes": ["A carrier's mass is the harmonic mean over directions.", "The distance to the next band is the least at one k-point, among the states within 0.1 eV of the edge.", "Spin–orbit coupling on its heavy atoms can change the masses markedly.", "Spin–orbit coupling splits a degenerate valence top, and can make the holes' density-of-states mass lighter.", "Coordinates of k are in the reciprocal axes of the conventional cell.", "The remaining notes are on the crystal's structure and ground state.", "In an intermetallic compound, boride, carbide or silicide of a transition metal, the gap in r²SCAN can be too wide as well as too narrow."], "values": {"electron_mass_mₑ": 0.68, "electron_masses_by_direction_mₑ": {"in the ab plane": 0.62, "along c": 0.83}, "electron_density_of_states_mass_mₑ": 1.0, "effective_density_of_conduction_states_at_300_K_per_cm3": 2.6e+19, "conduction_bottom_at": "Γ", "distance_to_the_next_conduction_band_eV": 0.0, "hole_mass_mₑ": 1.5, "hole_masses_by_direction_mₑ": {"in the ab plane": 1.2, "along c": 3.5}, "hole_density_of_states_mass_mₑ": 7.2, "effective_density_of_valence_states_at_300_K_per_cm3": 4.8e+20, "valence_top_at": "zone-boundary point k = (0, 0, 1)", "distance_to_the_next_valence_band_eV": 0.0}, "structure": {"cell": {"a": 6.278, "c": 12.566}, "sites": [["Zr", "8c", 0, 0, 0.2456], ["Pd", "8d", 0.2413, 0.25, 0.125], ["Al", "4a", 0, 0, 0], ["Sb", "4b", 0, 0, 0.5]], "relaxed_in": "r²SCAN", "starting_structure": "a calculated one from the Open Quantum Materials Database"}, "ground_state": {"method": "r²SCAN", "program": "dft", "energy_above_hull_meV_per_atom": 18, "magnetic_order": "none"}, "notes_on_the_results": {"notes": ["The valence band comes within 0.02 eV of its top at Γ too.", "Two bands meet at the valence top, to within 5 meV."]}, "run_times": {"this_property": ["r²SCAN single point with band energies, 2 runs (12 atoms, 5×5×5 k-mesh): 11 s (bands at 1 k-point) and 19 s (bands at 27 k-points) on 4 vCPUs (AMD EPYC).", "r²SCAN single point with band energies, 5 runs (12 atoms, 5×5×5 k-mesh): from 19 s (bands at 246 k-points) to 32 s (bands at 320 k-points) on 16 vCPUs (AMD EPYC), summing to 2.0 min.", "BoltzTraP2, band interpolation and Boltzmann transport (12 atoms, 9 bands, 650 irreducible k-points): 14 s on 4 vCPUs (AMD EPYC).", "Together these used 35 vCPU-minutes."]}}